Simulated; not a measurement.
{"material": "amorphous Ti₄₈La₃₂Nb₂₀ oxide", "nominal_atomic_percent": {"La": 10.88, "Nb": 6.8, "O": 65.99, "Ti": 16.33}, "how_its_cells_were_made": "The learned potential PET-MAD-S 1.6 cooled 6 melts of about 102 atoms (starting temperature 3300 to 4100 K) at 72 to 91 K/ps, with its pressure corrected to DFT's, to 45% of their starting temperature, and then to 300 K in a few ps. VASP, in r²SCAN+rVV10 without spin, then relaxed each glass's atoms and volume at 0 K. Springs kept the hot anions from pairing. So fast a quench leaves more disorder than a real glass has, and the composition may really crystallise or unmix.", "cell": "Number 2 of 6. One cell's values scatter about the glass's.", "atoms_in_the_cell": {"La": 11, "Nb": 7, "O": 68, "Ti": 17}, "structure": {"method": "A learned potential's quench, last relaxed in r²SCAN+rVV10 by our DFT code.", "cubic_cell_side_angstrom": 11.235, "positions_angstrom": {"La": [[8.63, 1.7, 3.96], [0.72, 5.31, 9.17], [0.03, 1.31, 9.34], [6.01, 6.67, 3.79], [8.28, 4.46, 1.05], [5.83, 8.2, 0.08], [5.45, 1.89, 0.98], [1.25, 0.05, 6.01], [5.51, 10.52, 4.15], [2.91, 5.55, 2.04], [3.22, 2.64, 7.79]], "Nb": [[9.71, 9.21, 9.16], [3.07, 8.56, 5.63], [8.45, 6.35, 9.5], [9.36, 3.02, 7.17], [3.2, 8.45, 8.9], [5.42, 3.31, 4.11], [0.72, 7.88, 0.49]], "O": [[8.09, 1.34, 6.46], [4.37, 7.06, 9.71], [7.19, 0.24, 2.55], [7.99, 6.36, 2.44], [4.79, 6.99, 1.75], [1.25, 7.4, 2.42], [3.86, 9.62, 10.29], [0.6, 1.41, 0.38], [1.82, 0.9, 8.08], [5.35, 8.58, 8.04], [5.75, 6.19, 6.32], [8.2, 10.47, 8.18], [4.01, 2.2, 3.28], [1.78, 3.22, 9.9], [3.29, 1.03, 0.23], [10.91, 9.11, 10.56], [1.71, 4.3, 4.31], [2.09, 4.54, 7.12], [1.35, 6.13, 0.18], [9.51, 3.47, 5.44], [9.54, 5.04, 10.29], [10.49, 1.33, 6.75], [1.67, 7.9, 9.7], [7.58, 1.19, 0.21], [7.97, 9.18, 1.11], [4.59, 4.63, 8.6], [1.82, 9.41, 0.96], [6.21, 10.86, 9.52], [0.72, 1.39, 3.68], [8.26, 6.88, 5.54], [10.98, 6.26, 4.98], [5.41, 0.18, 6.83], [7.15, 9.67, 6.03], [8.0, 8.3, 9.5], [9.13, 5.39, 7.46], [3.24, 10.31, 4.88], [3.39, 7.11, 7.29], [2.4, 6.85, 4.79], [6.86, 5.75, 8.5], [10.15, 7.25, 8.88], [7.39, 8.71, 3.6], [1.1, 8.97, 5.09], [0.6, 6.55, 7.16], [4.68, 10.28, 1.64], [9.82, 3.02, 2.17], [1.51, 3.16, 1.96], [9.15, 10.78, 10.48], [9.85, 0.38, 2.13], [6.35, 1.53, 4.7], [6.63, 3.18, 2.56], [8.81, 1.87, 8.91], [2.48, 1.97, 5.57], [5.65, 2.16, 8.53], [10.71, 10.46, 8.06], [4.47, 4.86, 3.71], [9.95, 8.38, 3.66], [6.59, 3.63, 10.72], [10.2, 7.42, 1.11], [9.43, 10.63, 5.04], [3.77, 3.64, 0.67], [9.62, 8.61, 6.76], [4.76, 8.33, 4.92], [7.36, 3.57, 7.33], [7.41, 6.37, 11.05], [10.85, 3.45, 8.2], [2.68, 9.49, 7.34], [6.96, 4.5, 4.8], [4.98, 3.08, 6.03]], "Ti": [[2.3, 2.64, 0.31], [1.5, 5.5, 5.74], [8.46, 8.83, 5.12], [6.24, 1.83, 6.64], [7.82, 0.56, 9.71], [8.38, 11.03, 1.25], [3.27, 10.44, 0.58], [6.22, 3.83, 9.0], [4.93, 6.36, 8.0], [0.42, 7.7, 4.01], [8.79, 7.93, 2.22], [2.17, 2.57, 3.93], [9.3, 11.12, 6.77], [11.19, 1.86, 2.01], [10.09, 6.84, 6.69], [7.39, 5.38, 6.35], [6.28, 10.06, 7.81]]}}, "density": {"method": "The volume that VASP's r²SCAN+rVV10 gave after the learned potential's quench.", "known_error": "It was 4% from the measured density (root mean square) in 45 oxide glasses and dense films.", "g_per_cm3": 4.78}, "thermal_conductivity": {"method": "Calculated by the harmonic theory of Allen and Feldman, in r²SCAN+rVV10 without spin, by our plane-wave PAW DFT code. That relaxed the cell's atoms again at its volume, to 0.003 eV/Å, and found its force constants by perturbation theory, at 500 eV and Γ. They were interpolated to 4×4×4 wavevectors, with the long-ranged forces of the Born charges. A mode's diffusivity sums its couplings to the others by the heat flux, and we gave that sum's delta function a Gaussian's standard deviation of 1.1 meV, which is four spacings of the lower half of the modes. The modes have Bose–Einstein statistics, and the structure is frozen at every temperature. Anharmonicity, the long free paths of sound waves, any electrons' heat and a film's interfaces are left out.", "known_error": "It usually reads low, and it failed its check on films. For about 55 bulk oxide glasses at room temperature, it gave a median 0.8 of the measured value, and 0.65 to 1.1 for eight in ten. About a quarter of those were measured as diffusivities, which we multiplied by our own heat capacities. For 19 oxide and nitride films the median was 0.8 too, but that range was 0.5 to 1.6, and it predicted the changes between one laboratory's films no better than assuming none. In–Zn and In–Ga–Zn oxides read 0.45 to 0.75, and no oxide of Hf or Zr could be checked. Other temperatures are nearly unchecked, and the cold values can be much lower still, as Si₃N₄'s was at 100 K.", "cautions": ["Some of these results are doubtful; see the notes after them."], "at_300_k_w_per_m_k": 0.765, "along_x_y_and_z_at_300_k_w_per_m_k": [0.762, 0.771, 0.761], "by_temperature_w_per_m_k": {"100 K": 0.387, "150 K": 0.53, "200 K": 0.634, "250 K": 0.71, "300 K": 0.765, "400 K": 0.835, "500 K": 0.875, "600 K": 0.899}, "notes_on_the_results": {"cautions": ["In this cell, some interpolated modes away from Γ are imaginary, and are left out."]}}, "dielectric_response": {"method": "Perturbation theory in r²SCAN+rVV10 by our DFT code, on a shifted 2×2×2 mesh, with the ions' part from the harmonic modes at Γ. One soft mode can dominate that part in a cell.", "known_error": "These weren't themselves checked against measurements. In 356 oxide cells both constants were a median 2% above those of a method in VASP, whose static constant erred by about 25% against measured oxides. That one was 1.6 to 1.8 times too high for five of nine films with much La or Zr, and only 0.4 to 0.6 of the four highest measured constants, those of Nb₂O₅, SrTa₂O₆, LaLuO₃ and a bismuth borate.", "electronic_dielectric_constant": 4.54, "static_dielectric_constant": 21.4, "mean_born_charges_e": {"La": 4.44, "Nb": 5.75, "O": -2.46, "Ti": 4.6}}, "run_times": ["r²SCAN+rVV10 relaxation, perturbation theory with a field and Allen–Feldman sums in our DFT code (103 atoms): 671 s on 16 vCPUs (AMD EPYC)."]}